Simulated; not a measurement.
{"formula": "Zr6TiPd", "space_group": "I4/mmm", "property": "magnetic ground state among collinear orders", "method": {"name": "r²SCAN", "program": "dft", "known_error": "On metals with no moment on V to Ni or in an f shell in our tests, it told rightly whether a magnet has a net moment or is an antiferromagnet in 4 of 7, gave moments to 7 of 18 that have no magnetic order, and made weak magnets' moments several times too large. Its competing phases and elements may have used any of our builds. Put on one zero, their energies agreed within 0.13 meV per atom in nine of ten, but about one magnetic run in fifty ended in another state."}, "notes": ["The moments are spins alone, and a site's is that within a sphere whose radius is about 0.4 of its atom's shortest bond.", "A label such as Zr1 counts that element's sites, in the structure's order.", "r²SCAN can give a metal moments that are too large, or that the real one lacks, and can choose the wrong order."], "caution": "Some of these results are doubtful; see the notes after them.", "structure": {"cell": {"a": 4.714, "c": 15.368}, "sites": [["Zr", "4e", 0, 0, 0.2434], ["Zr", "8g", 0, 0.5, 0.1145], ["Ti", "2a", 0, 0, 0], ["Pd", "2b", 0, 0, 0.5]], "relaxed_in": "r²SCAN", "starting_structure": "a calculated one from the Alexandria database"}, "values": {"magnetic_order": "antiferromagnetic", "kind_of_order_is_decided_in_this_method": false, "net_moment_μB_per_formula_unit": 0.0, "site_moments_μB": {"Zr1": [0.13, -0.13, 0.05, -0.05], "Zr2": [0.21, -0.21], "Ti": [1.61, -1.61], "Pd": [0.15, -0.15]}, "list_of_orders": [{"order": "the ground state's order (spins opposed in none of the Ti–Ti pairs at 4.71 Å and half at 8.40 Å)", "energy_meV_per_magnetic_atom": -5.9}, {"order": "spins opposed in none of the Ti–Ti pairs at 4.71 Å and all at 8.40 Å", "energy_meV_per_magnetic_atom": -1.0}, {"order": "parallel spins", "energy_meV_per_magnetic_atom": 0}, {"order": "spins opposed in 1/4 of the Ti–Ti pairs at 4.71 Å and 3/4 at 8.40 Å", "energy_meV_per_magnetic_atom": 7.0}, {"order": "spins opposed in all of the Ti–Ti pairs at 4.71 Å and half at 8.40 Å", "energy_meV_per_magnetic_atom": 114}]}, "ground_state": {"method": "r²SCAN", "program": "dft", "energy_above_hull_meV_per_atom": 76}, "notes_on_the_results": {"notes": ["By their coarse meshes of k-points, the list's energies can be several meV off.", "The magnetic order is undecided, since the lowest states are too close to rank with confidence. One of them has a net moment of 3.7 μB per formula unit, and the values are for another. Spins are parallel out to 6.67 Å, and opposed in half of the Ti–Ti pairs at 8.38 Å and in none at 9.43 Å. The spins form (001) layers 7.7 Å apart, two up and two down.", "This is the lowest state found from seven collinear starts. The list's distances and energies, per Ti, are from rougher runs with fewer k-points, on the structure relaxed from parallel spins. With the two compared states relaxed and with the full k-points, this state lies 3.3 meV per Ti below parallel spins. The list leaves out further states, from +38 up."]}}